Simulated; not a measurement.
{"formula": "Tl2LaYS4", "space_group": "P2/m", "property": "spin–orbit splittings at the band edges", "method": {"name": "r²SCAN with spin–orbit coupling", "program": "dft", "known_error": "In our tests on 11 semiconductors with no atom heavier than tellurium, r²SCAN's split-off energies were typically 5% under the measured ones (in Carrier and Wei, arXiv:cond-mat/0403409), while its gaps are usually too narrow, and its spin splittings have had only one test against measurement (Sakano et al., arXiv:1205.3005)."}, "notes": ["The bands, and so the gap, were made self-consistent with spin–orbit coupling, with no atom moved.", "The crystal has an inversion, which with time reversal keeps every level twofold, so no band's spins are split.", "Coordinates of k are in the reciprocal axes of the conventional cell.", "The remaining notes are on the crystal's structure and ground state.", "The gap in r²SCAN+rVV10 is typically 20 to 30% too narrow, by our tests.", "With spin–orbit coupling a gap in r²SCAN+rVV10 is usually too narrow, so it needn't be nearer the real one than the gap without."], "values": {"r²SCAN_gap_without_the_coupling_eV": 1.93, "r²SCAN_gap_with_the_coupling_eV": 1.78, "valence_top_at": "zone-boundary point k = (0, 0, 0.5)", "conduction_bottom_at": "zone-boundary point k = (0.5, 0.5, −0.5)", "valence_spin_splitting_meV": 0, "valence_spin_splitting_coefficient_α_eV_Å": 0, "conduction_spin_splitting_meV": 0, "conduction_spin_splitting_coefficient_α_eV_Å": 0}, "structure": {"cell": {"a": 7.15, "b": 4.121, "c": 7.783, "beta": 107.75}, "sites": [["Tl", "1a", 0, 0, 0], ["Tl", "1e", 0.5, 0.5, 0], ["La", "1f", 0, 0.5, 0.5], ["Y", "1g", 0.5, 0, 0.5], ["S", "2m", 0.2476, 0, 0.7063], ["S", "2n", 0.2771, 0.5, 0.298]], "relaxed_in": "r²SCAN+rVV10", "starting_structure": "a calculated one from the Alexandria database"}, "ground_state": {"method": "r²SCAN+rVV10", "program": "dft", "energy_above_hull_meV_per_atom": 17, "magnetic_order": "none"}, "notes_on_the_results": {"notes": ["Without the coupling, neither edge is a threefold level that lies clear of the other bands, so no split-off energy is given."]}, "run_times": {"this_property": ["r²SCAN single point, 2 runs (8 atoms): 6 s (168 k-points) and 9 s (48 k-points) on 4 vCPUs.", "r²SCAN single point with band energies, 3 runs (8 atoms, 48 k-points): from 8 s (bands at 113 k-points) to 11 s (bands at 30 k-points) on 4 vCPUs, summing to 29 s.", "r²SCAN+SOC single point with band energies (8 atoms, 48 k-points, with a search for the band edges over many further k-points): 12 s on 16 vCPUs (Intel Xeon).", "Together these used 6.1 vCPU-minutes."]}}